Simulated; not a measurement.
{"formula": "GeO2", "space_group": "I-4m2", "property": "infrared spectrum", "method": {"name": "r²SCAN, from the harmonic vibrations at Γ and the Born charges", "program": "dft", "known_error": "In our tests of r²SCAN on 200 measured infrared and Raman lines of 41 crystals, half of the frequencies were within 1.6% and nine in ten within 7%, soft ones worst, but no intensity was compared with a measurement."}, "notes": ["By symmetry, the optical modes are 4A1 + 3B1, seen in Raman spectra alone; 5B2 + 8E, seen in both Raman and infrared spectra; and 5A2, seen in neither.", "Only a few kinds of bond are examined in naming a mode's motion, so it may also stretch others.", "The lines are at their harmonic, transverse frequencies. Stability away from Γ wasn't calculated. Intensities are areas, averaged over directions and for a mole of the formula as it's written. A relative one has the largest as 100, and is null where symmetry forbids the line. Brackets give the direction of the field that is absorbed. Only the main shares of the kinetic energy are given.", "The remaining notes are on the crystal's structure and ground state.", "The gap in r²SCAN is typically 20 to 30% too narrow, by our tests."], "caution": "Some of these results are doubtful; see the notes after them.", "structure": {"cell": {"a": 9.017, "c": 5.05}, "sites": [["Ge", "8g", 0.175, 0.175, 0], ["O", "8h", 0.1937, 0.6937, 0.25], ["O", "8i", 0.1967, 0, 0.1439]], "relaxed_in": "r²SCAN", "starting_structure": "a calculated one from the Alexandria database"}, "values": {"infrared_active_lines": 13, "strongest_line_cm-1": 845, "its_intensity_km_per_mol": 834, "total_intensity_km_per_mol": 1740, "highest_polar_longitudinal_frequency_cm-1": 968, "lines": [{"frequency_cm-1": 17, "symmetry": "A2", "relative_intensity": null, "raman_active": false, "kinetic_energy": "O 60%, Ge 40%"}, {"frequency_cm-1": 95, "symmetry": "B2 (∥ c)", "relative_intensity": 0, "raman_active": true, "kinetic_energy": "O 77%, Ge 23%"}, {"frequency_cm-1": 145, "symmetry": "A2", "relative_intensity": null, "raman_active": false, "kinetic_energy": "Ge 89%"}, {"frequency_cm-1": 152, "symmetry": "B2 (∥ c)", "relative_intensity": 1, "raman_active": true, "kinetic_energy": "O 98%"}, {"frequency_cm-1": 192, "symmetry": "A2", "relative_intensity": null, "raman_active": false, "kinetic_energy": "O 52%, Ge 48%"}, {"frequency_cm-1": 216, "symmetry": "E (⊥ c)", "relative_intensity": 0, "raman_active": true, "kinetic_energy": "O 60%, Ge 40%"}, {"frequency_cm-1": 222, "symmetry": "E (⊥ c)", "relative_intensity": 4, "raman_active": true, "kinetic_energy": "O 69%, Ge 31%"}, {"frequency_cm-1": 222, "symmetry": "B1", "relative_intensity": null, "raman_active": true, "kinetic_energy": "Ge 72%, O 28%"}, {"frequency_cm-1": 258, "symmetry": "A1", "relative_intensity": null, "raman_active": true, "kinetic_energy": "O 80%, Ge 20%"}, {"frequency_cm-1": 262, "symmetry": "E (⊥ c)", "relative_intensity": 2, "raman_active": true, "kinetic_energy": "Ge 51%, O 49%"}, {"frequency_cm-1": 293, "symmetry": "E (⊥ c)", "relative_intensity": 21, "raman_active": true, "kinetic_energy": "O 83%, Ge 17%"}, {"frequency_cm-1": 297, "symmetry": "B2 (∥ c)", "relative_intensity": 7, "raman_active": true, "kinetic_energy": "Ge 52%, O 48%"}, {"frequency_cm-1": 340, "symmetry": "A1", "relative_intensity": null, "raman_active": true, "kinetic_energy": "O 59%, Ge 41%"}, {"frequency_cm-1": 436, "symmetry": "A1", "relative_intensity": null, "raman_active": true, "kinetic_energy": "O 96%"}, {"frequency_cm-1": 472, "symmetry": "B1", "relative_intensity": null, "raman_active": true, "kinetic_energy": "O 80%, Ge 20%"}, {"frequency_cm-1": 535, "symmetry": "E (⊥ c)", "relative_intensity": 0, "raman_active": true, "kinetic_energy": "O 66%, Ge 34%"}, {"frequency_cm-1": 550, "symmetry": "A1", "relative_intensity": null, "raman_active": true, "kinetic_energy": "O 65%, Ge 35%"}, {"frequency_cm-1": 557, "symmetry": "B2 (∥ c)", "relative_intensity": 13, "raman_active": true, "kinetic_energy": "O 58%, Ge 42%"}, {"frequency_cm-1": 572, "symmetry": "E (⊥ c)", "relative_intensity": 13, "raman_active": true, "kinetic_energy": "O 58%, Ge 42%"}, {"frequency_cm-1": 845, "symmetry": "E (⊥ c)", "relative_intensity": 100, "raman_active": true, "kinetic_energy": "O 89%", "motion": "stretches Ge–O"}, {"frequency_cm-1": 847, "symmetry": "A2", "relative_intensity": null, "raman_active": false, "kinetic_energy": "O 89%", "motion": "stretches Ge–O"}, {"frequency_cm-1": 870, "symmetry": "A2", "relative_intensity": null, "raman_active": false, "kinetic_energy": "O 88%", "motion": "stretches Ge–O"}, {"frequency_cm-1": 876, "symmetry": "B2 (∥ c)", "relative_intensity": 47, "raman_active": true, "kinetic_energy": "O 89%", "motion": "stretches Ge–O"}, {"frequency_cm-1": 935, "symmetry": "B1", "relative_intensity": null, "raman_active": true, "kinetic_energy": "O 92%", "motion": "stretches Ge–O"}, {"frequency_cm-1": 956, "symmetry": "E (⊥ c)", "relative_intensity": 0, "raman_active": true, "kinetic_energy": "O 95%", "motion": "stretches Ge–O"}]}, "ground_state": {"method": "r²SCAN", "program": "dft", "energy_above_hull_meV_per_atom": 86, "magnetic_order": "none"}, "notes_on_the_results": {"notes": ["The Born charges, as means over directions and each element's atoms, are 3.31 for Ge and −1.66 for O. A line's dipole needn't follow from the mean Born charges, since their principal values run from −2.95 to −0.96 for O.", "The lowest vibration at Γ, at 17 cm⁻¹, is too near zero to tell whether the crystal would distort.", "The remaining notes are on the crystal's structure and ground state.", "The crystal's relaxation began in space group I-4 with 12 atoms in the primitive cell, and ended within 0.03 Å of the higher symmetry of space group I-4m2.", "The crystal lies 86 meV per atom above another structure of this formula, one from the Materials Project in space group P4_2/mnm."]}, "run_times": {"this_property": ["r²SCAN DFPT Γ-point phonons, permittivity and Born charges with their ground state (12 atoms, 45 k-points, further k-points of its own for the field's response): 14 s on 16 vCPUs (AMD EPYC)."]}}